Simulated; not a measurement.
{"formula": "MnF3", "space_group": "P4/m", "property": "Bader charges", "method": {"name": "r²SCAN+U (U = 1.7 eV on Mn), with Bader's analysis of the density", "program": "our DFT code", "known_error": "In our tests on over 100 crystals, our DFT code's and VASP's mean charges of an element differed by 0.01 e in the median, and by about 0.3 e at most, in perchlorates, where our DFT code's match a calculation with all the electrons."}, "notes": ["A Bader charge is not an oxidation state: in a salt it's usually smaller, and in an alloy it also counts how the atoms share the space.", "Our own script averages the atoms' charges, and gives any maximum of the density on a bond between two like atoms of a non-metal or metalloid to those atoms.", "The remaining notes are on the crystal's structure and ground state.", "In our tests on five chlorides and bromides, the gap in r²SCAN with a U was up to 1.5 eV too narrow. We have tested no fluoride, whose gap may be several eV too narrow.", "r²SCAN+U can choose the wrong magnetic order, or give one to a crystal that really has none.", "With a U, an order of the d orbitals can distort a crystal far more than it really does."], "caution": "The crystal's structure or ground state is in some doubt; see the notes after the results.", "structure": {"cell": {"a": 12.418, "c": 3.824}, "sites": [["Mn", "2e", 0, 0.5, 0], ["Mn", "4j", 0.0769, 0.2076, 0], ["Mn", "4j", 0.2923, 0.4234, 0], ["F", "2f", 0, 0.5, 0.5], ["F", "4j", 0.0032, 0.6468, 0], ["F", "4j", 0.0563, 0.8554, 0], ["F", "4j", 0.1633, 0.4938, 0], ["F", "4j", 0.2077, 0.2769, 0], ["F", "4j", 0.3609, 0.5751, 0], ["F", "4k", 0.0777, 0.2081, 0.5], ["F", "4k", 0.2915, 0.4215, 0.5]], "relaxed_in": "r²SCAN+U (U = 1.7 eV on Mn)", "starting_structure": "a calculated one from the Materials Project"}, "values": {"mean_charges_e": {"Mn": 2.1, "F": -0.7}, "mean_basin_volumes_Å3": {"Mn": 7.5, "F": 15.0}}, "ground_state": {"method": "r²SCAN+U", "program": "our DFT code", "energy_above_hull_meV_per_atom": 19, "magnetic_order": "ferromagnetic"}, "notes_on_the_results": {"notes": ["The basins leave out 11% of the cell, where the density is under 0.001 electrons per bohr³.", "The remaining notes are on the crystal's structure and ground state.", "The crystal's relaxation began in space group P4/mbm with 40 atoms in the primitive cell, and didn't keep that symmetry.", "The crystal lies 19 meV per atom above another structure of this formula, a measured one (COD 2310706) in space group C2/c."]}, "run_times": {"this_property": ["Our DFT code, r²SCAN+U single point with Bader charges (40 atoms, 144 k-points, spin-polarised): 3.0 min on 16 vCPUs (Intel Xeon)."]}}